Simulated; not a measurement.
{"formula": "Ba4O3F", "space_group": "Pm-3m", "property": "Bader charges", "method": {"name": "r²SCAN, with Bader's analysis of the density", "program": "our DFT code", "known_error": "In our tests on over 100 crystals, our DFT code's and VASP's mean charges of an element differed by 0.01 e in the median, and by about 0.3 e at most, in perchlorates, where our DFT code's match a calculation with all the electrons."}, "notes": ["A Bader charge is not an oxidation state: in a salt it's usually smaller, and in an alloy it also counts how the atoms share the space.", "Our own script averages the atoms' charges, and gives any maximum of the density on a bond between two like atoms of a non-metal or metalloid to those atoms.", "Electrons between the atoms, as in an electride, count as an atom's unless the density has a maximum there."], "structure": {"cell": {"a": 5.528}, "sites": [["Ba", "1a", 0, 0, 0], ["Ba", "3c", 0, 0.5, 0.5], ["O", "3d", 0.5, 0, 0], ["F", "1b", 0.5, 0.5, 0.5]], "relaxed_in": "r²SCAN", "starting_structure": "a calculated one from the Alexandria database"}, "values": {"mean_charges_e": {"Ba": 1.35, "O": -1.5, "F": -0.89}, "mean_basin_volumes_Å3": {"Ba": 25.8, "O": 17.3, "F": 13.9}}, "ground_state": {"method": "r²SCAN", "program": "our DFT code", "energy_above_hull_meV_per_atom": 85, "magnetic_order": "none"}, "run_times": {"this_property": ["Our DFT code, r²SCAN single point with Bader charges (8 atoms, 9×9×9 k-mesh): 10 s on 4 vCPUs (AMD EPYC)."]}}